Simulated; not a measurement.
{"material": "Cu(111) on Sn-ended Ti₂SnC(0001) (211 MAX structure)", "family": "metal films on conducting carbides and nitrides", "design": {"metal": "Cu(111)", "substrate": "Ti2SnC(0001):Sn"}, "interface": "Cu(111) on Sn-ended Ti₂SnC(0001) (211 MAX structure)", "metal_structure": "fcc", "model": "A clean film on a clean face, at 0 K. It is strained to a common cell with at least six of its atoms to a layer, and never to a smaller one or a multiple of that, even where the two lattices match, so it usually meets the face at many different sites. The work of adhesion is the work to part them, or twice the metal's surface energy if that is less. The contact angle follows from it by the Young–Dupré equation.", "method": "r²SCAN+rVV10 with PAW at 450 eV, in the DFT code. The learned potential PET-MAD searched for the face's reconstruction and the film's placing, and DFT relaxed the lowest that it found, with the ceramic's lower half held and the film's outer layers rigid. There is no dipole correction. Each material's crystal and surface energy, and an insulator's band edges, were calculated once beforehand, and aren't among this design's timed runs.", "check_against_measurements": {"summary": "The work of adhesion was compared with published wetting, mostly read at second hand (Samsonov 1980, Xiao 1996, Nicholas 1998, Frage 2002, and others). Nearly all is of liquid drops, whose works were divided by 0.78, the median ratio of the liquids' measured tensions to the calculated surface energies. Only six pairs on these crystals were scored, too few for a verdict. Changes between Ag, Cu, Co and Ni on TiN were 0.89 J/m² off, against 1.68 for predicting none. The one change of substrate was 2.7 J/m² off, against a single doubtful angle for Co on ZrN, so the least change is supported only for a change of metal. On TiN and TiC, Ag, Cu, Co and Sn came out 0.5 to 1.2 J/m² too high. Pairs that reacted in the laboratory or were disputed were left out, though some are allowed here, such as Co on TiC. The angle was not scored, and the height is unchecked. Those six are all on the rock salt structure. Two that were found later, Cu on Mo₂C and Ag on Ti₂SnC, were missed by 0.1 and 0.2 J/m². The second was calculated to wet fully, so its value is just twice silver's surface energy. The other structures are unchecked, as are films of Sb, Bi and compounds.", "properties": {"work of adhesion": {"bar": "missed, with an error in a change of 1.30 J/m² where at most 0.45 was allowed, on 4 independent changes where 8 were needed", "least_change_taken_as_resolved": "1.5 J/m²"}}}, "warnings": ["This face's ending names its highest atoms, or an ionic crystal's highest cation, which needn't make up its whole outer plane."], "work_of_adhesion_J_per_m2": 2.49, "work_to_part_J_per_m2": 2.49, "work_to_part_before_sides_relax_J_per_m2": 2.64, "work_to_part_by_PET_MAD_J_per_m2": 2.0, "given_back_as_sides_relax_J_per_m2": {"film": 0.04, "ceramic": 0.11}, "contact_angle_degrees": 70, "metal_surface_energy_J_per_m2": 1.85, "ceramic_surface_energy_mean_of_both_faces_J_per_m2": 2.21, "first_layer_above_highest_ceramic_atom_angstrom": 2.32, "first_layer_to_nearest_ceramic_atom": {"Cu–Ti": {"least_angstrom": 4.58, "mean_angstrom": 4.84, "film_atoms": 14, "film_atoms_near_the_least": 10, "near_means_within_angstrom": 0.35}, "Cu–C": {"least_angstrom": 5.71, "mean_angstrom": 5.92, "film_atoms": 14, "film_atoms_near_the_least": 12, "near_means_within_angstrom": 0.35}, "Cu–Sn": {"least_angstrom": 2.5, "mean_angstrom": 2.66, "film_atoms": 14, "film_atoms_near_the_least": 14, "near_means_within_angstrom": 0.35}}, "in_the_top_angstrom_of_a_cell_of_the_bare_face": "1 Sn", "area_angstrom2": 77.6, "film_principal_strains": [0.058, -0.0454], "angle_as_laid_between_film_shortest_in_plane_bond_and_face_shortest_repeat_degrees": 8.9, "k_mesh": [3, 3, 1], "crystals": ["Ti₂SnC is indexed in P63/mmc, with a = 3.156 Å, c = 13.692 Å, as DFT relaxed it. It started from the Materials Project's entry mp-3871, which PET-MAD relaxed first."], "structure_relaxed_by_PET_MAD": {"cell_angstrom": [[-1.578, 8.2, 0.0], [-9.468, 0.0, 0.0], [0.0, 0.0, 30.946]], "elements": ["Ti", "Ti", "Ti", "Ti", "Ti", "Ti", "Ti", "Ti", "Ti", "C", "C", "C", "C", "C", "C", "C", "C", "C", "Ti", "Ti", "Ti", "Ti", "Ti", "Ti", "Ti", "Ti", "Ti", "Sn", "Sn", "Sn", "Sn", "Sn", "Sn", "Sn", "Sn", "Sn", "Ti", "Ti", "Ti", "Ti", "Ti", "Ti", "Ti", "Ti", "Ti", "C", "C", "C", "C", "C", "C", "C", "C", "C", "Ti", "Ti", "Ti", "Ti", "Ti", "Ti", "Ti", "Ti", "Ti", "Sn", "Sn", "Sn", "Sn", "Sn", "Sn", "Sn", "Sn", "Sn", "Cu", "Cu", "Cu", "Cu", "Cu", "Cu", "Cu", "Cu", "Cu", "Cu", "Cu", "Cu", "Cu", "Cu", "Cu", "Cu", "Cu", "Cu", "Cu", "Cu", "Cu", "Cu", "Cu", "Cu", "Cu", "Cu", "Cu", "Cu", "Cu", "Cu", "Cu", "Cu", "Cu", "Cu", "Cu", "Cu", "Cu", "Cu", "Cu", "Cu", "Cu", "Cu", "Cu", "Cu", "Cu", "Cu", "Cu", "Cu", "Cu", "Cu", "Cu", "Cu", "Cu", "Cu", "Cu", "Cu"], "positions_angstrom": [[-6.312, 1.822, 5.5], [-7.89, 4.556, 5.5], [-9.468, 7.289, 5.5], [-3.156, 1.822, 5.5], [-4.734, 4.556, 5.5], [-6.312, 7.289, 5.5], [-9.468, 1.822, 5.5], [-1.578, 4.556, 5.5], [-3.156, 7.289, 5.5], [-6.312, 0.0, 6.545], [-7.89, 2.733, 6.545], [-9.468, 5.467, 6.545], [-3.156, 0.0, 6.545], [-4.734, 2.733, 6.545], [-6.312, 5.467, 6.545], [-9.468, 0.0, 6.545], [-1.578, 2.733, 6.545], [-3.156, 5.467, 6.545], [-4.734, 0.912, 7.696], [-6.312, 3.645, 7.696], [-7.89, 6.378, 7.696], [-1.578, 0.912, 7.696], [-3.156, 3.645, 7.696], [-4.734, 6.378, 7.696], [-7.89, 0.912, 7.696], [-9.468, 3.645, 7.696], [-1.578, 6.378, 7.696], [-6.312, 1.822, 10.012], [-7.89, 4.556, 10.012], [-9.468, 7.289, 10.012], [-3.156, 1.822, 10.012], [-4.734, 4.556, 10.012], [-6.312, 7.289, 10.012], [-9.468, 1.822, 10.012], [-1.578, 4.556, 10.012], [-3.156, 7.289, 10.012], [-4.732, 0.914, 12.346], [-6.314, 3.648, 12.348], [-7.887, 6.378, 12.344], [-1.578, 0.91, 12.347], [-3.161, 3.644, 12.35], [-4.733, 6.377, 12.352], [-7.892, 0.913, 12.34], [-9.471, 3.644, 12.344], [-1.582, 6.376, 12.345], [-6.31, 0.002, 13.462], [-7.896, 2.735, 13.468], [-9.471, 5.464, 13.466], [-3.151, -0.001, 13.472], [-4.738, 2.733, 13.475], [-6.314, 5.468, 13.476], [0.002, -0.002, 13.466], [-1.582, 2.73, 13.471], [-3.161, 5.464, 13.479], [-6.325, 1.823, 14.575], [-7.899, 4.558, 14.584], [-9.461, 7.287, 14.568], [-3.159, 1.818, 14.586], [-4.745, 4.553, 14.591], [-6.306, 7.298, 14.583], [-9.471, 1.819, 14.58], [-1.582, 4.548, 14.58], [-3.144, 7.288, 14.59], [-4.741, 0.942, 16.92], [-6.418, 3.64, 16.971], [-7.85, 6.435, 16.916], [-1.529, 0.908, 16.961], [-3.209, 3.606, 16.94], [-4.689, 6.382, 16.951], [-7.906, 0.892, 16.908], [-9.514, 3.666, 16.941], [-1.527, 6.338, 16.928], [-7.463, 5.727, 19.364], [-9.158, 7.472, 19.128], [-11.748, 6.861, 19.344], [-4.866, 6.29, 19.449], [-8.201, 9.84, 19.135], [-10.858, 9.219, 19.249], [-13.436, 8.622, 19.356], [-6.541, 8.048, 19.289], [-9.926, 11.567, 19.304], [-12.548, 10.975, 19.152], [-5.645, 10.408, 19.236], [-10.044, 5.118, 19.236], [-14.234, 12.734, 19.357], [-7.355, 12.166, 19.411], [-6.061, 5.476, 21.399], [-7.737, 7.256, 21.332], [-10.276, 6.672, 21.314], [-12.891, 6.075, 21.388], [-6.83, 9.605, 21.298], [-9.406, 9.01, 21.267], [-11.993, 8.411, 21.355], [-5.148, 7.839, 21.377], [-8.542, 11.32, 21.362], [-11.13, 10.742, 21.318], [-13.691, 10.191, 21.32], [-10.219, 13.084, 21.355], [-12.774, 12.525, 21.335], [-5.92, 11.932, 21.376], [-4.614, 5.242, 23.39], [-6.305, 6.999, 23.39], [-8.897, 6.413, 23.39], [-11.49, 5.828, 23.39], [-5.403, 9.342, 23.39], [-7.995, 8.756, 23.39], [-10.588, 8.171, 23.39], [-13.18, 7.585, 23.39], [-7.094, 11.099, 23.39], [-9.686, 10.513, 23.39], [-12.279, 9.928, 23.39], [-8.784, 12.856, 23.39], [-11.377, 12.27, 23.39], [-13.97, 11.685, 23.39], [-7.469, 6.023, 25.446], [-9.16, 7.78, 25.446], [-11.753, 7.194, 25.446], [-4.877, 6.609, 25.446], [-8.258, 10.123, 25.446], [-10.851, 9.537, 25.446], [-13.444, 8.951, 25.446], [-6.568, 8.366, 25.446], [-9.949, 11.88, 25.446], [-12.542, 11.294, 25.446], [-5.666, 10.708, 25.446], [-10.062, 5.437, 25.446], [-14.232, 13.051, 25.446], [-7.357, 12.466, 25.446]]}, "structure_relaxed_by_DFT": {"cell_angstrom": [[-1.578, 8.2, 0.0], [-9.468, 0.0, 0.0], [0.0, 0.0, 30.946]], "elements": ["Ti", "Ti", "Ti", "Ti", "Ti", "Ti", "Ti", "Ti", "Ti", "C", "C", "C", "C", "C", "C", "C", "C", "C", "Ti", "Ti", "Ti", "Ti", "Ti", "Ti", "Ti", "Ti", "Ti", "Sn", "Sn", "Sn", "Sn", "Sn", "Sn", "Sn", "Sn", "Sn", "Ti", "Ti", "Ti", "Ti", "Ti", "Ti", "Ti", "Ti", "Ti", "C", "C", "C", "C", "C", "C", "C", "C", "C", "Ti", "Ti", "Ti", "Ti", "Ti", "Ti", "Ti", "Ti", "Ti", "Sn", "Sn", "Sn", "Sn", "Sn", "Sn", "Sn", "Sn", "Sn", "Cu", "Cu", "Cu", "Cu", "Cu", "Cu", "Cu", "Cu", "Cu", "Cu", "Cu", "Cu", "Cu", "Cu", "Cu", "Cu", "Cu", "Cu", "Cu", "Cu", "Cu", "Cu", "Cu", "Cu", "Cu", "Cu", "Cu", "Cu", "Cu", "Cu", "Cu", "Cu", "Cu", "Cu", "Cu", "Cu", "Cu", "Cu", "Cu", "Cu", "Cu", "Cu", "Cu", "Cu", "Cu", "Cu", "Cu", "Cu", "Cu", "Cu", "Cu", "Cu", "Cu", "Cu", "Cu", "Cu"], "positions_angstrom": [[-6.312, 1.822, 5.5], [-7.89, 4.556, 5.5], [-9.468, 7.289, 5.5], [-3.156, 1.822, 5.5], [-4.734, 4.556, 5.5], [-6.312, 7.289, 5.5], [-9.468, 1.822, 5.5], [-1.578, 4.556, 5.5], [-3.156, 7.289, 5.5], [-6.312, 0.0, 6.545], [-7.89, 2.733, 6.545], [-9.468, 5.467, 6.545], [-3.156, 0.0, 6.545], [-4.734, 2.733, 6.545], [-6.312, 5.467, 6.545], [-9.468, 0.0, 6.545], [-1.578, 2.733, 6.545], [-3.156, 5.467, 6.545], [-4.734, 0.912, 7.696], [-6.312, 3.645, 7.696], [-7.89, 6.378, 7.696], [-1.578, 0.912, 7.696], [-3.156, 3.645, 7.696], [-4.734, 6.378, 7.696], [-7.89, 0.912, 7.696], [-9.468, 3.645, 7.696], [-1.578, 6.378, 7.696], [-6.312, 1.822, 10.012], [-7.89, 4.556, 10.012], [-9.468, 7.289, 10.012], [-3.156, 1.822, 10.012], [-4.734, 4.556, 10.012], [-6.312, 7.289, 10.012], [-9.468, 1.822, 10.012], [-1.578, 4.556, 10.012], [-3.156, 7.289, 10.012], [-4.73, 0.913, 12.325], [-6.312, 3.649, 12.328], [-7.882, 6.376, 12.324], [-1.577, 0.908, 12.323], [-3.161, 3.644, 12.328], [-4.73, 6.376, 12.333], [-7.889, 0.912, 12.318], [-9.468, 3.644, 12.321], [-1.579, 6.374, 12.324], [-6.305, 0.004, 13.44], [-7.891, 2.737, 13.445], [-9.468, 5.466, 13.441], [-3.148, -0.001, 13.451], [-4.735, 2.736, 13.454], [-6.311, 5.469, 13.459], [0.006, -0.0, 13.443], [-1.578, 2.731, 13.443], [-3.158, 5.465, 13.458], [-6.319, 1.825, 14.545], [-7.897, 4.562, 14.555], [-9.457, 7.291, 14.535], [-3.152, 1.821, 14.553], [-4.738, 4.556, 14.569], [-6.302, 7.3, 14.556], [-9.466, 1.824, 14.546], [-1.576, 4.55, 14.547], [-3.139, 7.294, 14.561], [-4.723, 0.95, 16.867], [-6.419, 3.642, 16.912], [-7.852, 6.445, 16.872], [-1.511, 0.917, 16.904], [-3.195, 3.594, 16.889], [-4.672, 6.381, 16.921], [-7.897, 0.894, 16.85], [-9.519, 3.665, 16.886], [-1.521, 6.333, 16.868], [-7.454, 5.741, 19.317], [-9.147, 7.485, 19.105], [-11.758, 6.866, 19.284], [-4.877, 6.299, 19.411], [-8.239, 9.84, 19.119], [-10.869, 9.219, 19.191], [-13.444, 8.634, 19.298], [-6.547, 8.071, 19.237], [-9.942, 11.585, 19.25], [-12.548, 10.992, 19.147], [-5.662, 10.42, 19.192], [-10.051, 5.14, 19.192], [-14.246, 12.744, 19.303], [-7.371, 12.169, 19.358], [-6.061, 5.474, 21.348], [-7.733, 7.26, 21.283], [-10.283, 6.668, 21.265], [-12.887, 6.073, 21.332], [-6.836, 9.607, 21.257], [-9.417, 9.003, 21.226], [-12.002, 8.406, 21.299], [-5.148, 7.843, 21.324], [-8.549, 11.318, 21.306], [-11.129, 10.739, 21.275], [-13.697, 10.188, 21.279], [-10.217, 13.088, 21.302], [-12.776, 12.519, 21.286], [-5.924, 11.934, 21.316], [-4.611, 5.234, 23.336], [-6.302, 6.991, 23.336], [-8.894, 6.405, 23.336], [-11.487, 5.819, 23.336], [-5.4, 9.334, 23.336], [-7.992, 8.748, 23.336], [-10.585, 8.162, 23.336], [-13.177, 7.576, 23.336], [-7.091, 11.091, 23.336], [-9.683, 10.505, 23.336], [-12.276, 9.919, 23.336], [-8.781, 12.848, 23.336], [-11.374, 12.262, 23.336], [-13.966, 11.676, 23.336], [-7.466, 6.015, 25.392], [-9.157, 7.772, 25.392], [-11.75, 7.186, 25.392], [-4.874, 6.6, 25.392], [-8.255, 10.114, 25.392], [-10.848, 9.529, 25.392], [-13.44, 8.943, 25.392], [-6.565, 8.357, 25.392], [-9.946, 11.872, 25.392], [-12.539, 11.286, 25.392], [-5.663, 10.7, 25.392], [-10.059, 5.429, 25.392], [-14.229, 13.043, 25.392], [-7.354, 12.457, 25.392]]}, "run_times": ["search of a film's placings with PET-MAD (128 atoms): 43 s on 16 vCPUs (AMD EPYC).", "r²SCAN+rVV10 relaxation of a slab, 5 runs (56 to 128 atoms): 27 to 514 s each on 16 vCPUs (AMD EPYC)."]}